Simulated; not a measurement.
{"formula": "Au2Zn3", "space_group": "Fdd2", "property": "relaxed structure and formation energy", "method": {"name": "r²SCAN", "program": "our DFT code", "known_error": "On alloys and other crystals with few anions or none in our tests, it missed measured formation enthalpies by 0.05 eV per atom and volumes by 1.5% on average. Its competing phases and elements may have used any of our builds. Put on one zero, their energies agreed within 0.13 meV per atom in nine of ten, but about one magnetic run in fifty ended in another state."}, "notes": ["The values with spin–orbit coupling rest on a further run, with no atom moved. All the others leave it out.", "The hull is built from a list of measured and predicted phases of these elements, in the same method. Most of those were relaxed by a learned potential and then loosely by DFT, which in a few left the potential's cell as it was.", "In our tests the cohesive energies of 22 transition metals missed by 0.4 eV per atom on average, and a compound carries its elements' errors in proportion.", "The states at the Fermi level are averaged over about 0.1 eV.", "A label such as Zn1 counts that element's sites, in the structure's order.", "The formation energy is relative to fcc Au and hcp Zn."], "structure": {"cell": {"a": 9.281, "b": 13.237, "c": 5.007}, "sites": [["Au", "16b", 0.0327, 0.1963, 0], ["Zn", "8a", 0, 0, 0.0716], ["Zn", "16b", 0.0448, 0.0994, 0.5335]], "relaxed_in": "r²SCAN", "before_relaxation": {"source": "a calculated one from the Alexandria database", "space_group": "Fdd2", "cell": {"a": 9.389, "b": 13.397, "c": 5.088}, "sites": [["Au", "16b", 0.0304, 0.1969, 0], ["Zn", "8a", 0, 0, 0.0715], ["Zn", "16b", 0.0428, 0.0995, 0.535]]}}, "values": {"formation_energy_eV_per_atom": -0.175, "energy_above_hull_meV_per_atom": 36, "cohesive_energy_eV_per_atom": 2.43, "band_gap_eV": 0.0, "states_at_fermi_level_per_eV_per_atom": 0.22, "unenhanced_sommerfeld_coefficient_mJ_per_K2_per_mol_of_atoms": 0.52, "density_g_per_cm3": 12.74, "volume_Å3_per_atom": 15.38, "magnetic_order": "none", "formation_energy_with_spin_orbit_eV_per_atom": -0.184, "band_gap_with_spin_orbit_eV": 0.0, "states_at_fermi_level_with_spin_orbit_per_eV_per_atom": 0.23, "dimensions_of_bonding": 3, "is_polar": true, "nearest_neighbours_Å": {"Au–Zn": 2.64}, "neighbours": {"Au": "9 Zn at 2.64 to 2.97 Å and 2 Au at 2.94 Å", "Zn1": "6 Au (2 at 2.64, 2 at 2.68 and 2 at 2.86 Å) and 6 Zn (2 at 2.69, 2 at 2.95 and 2 at 3.03 Å) [distorted anticuboctahedron]", "Zn2": "6 Au at 2.67 to 2.97 Å and 6 Zn at 2.69 to 3.03 Å"}, "lowest_mixture_of_other_formulas": [{"formula": "AuZn", "space_group": "P2_13", "share_of_atoms": 0.6, "formation_energy_eV_per_atom": -0.232, "structure_is_by_analogy": true}, {"formula": "AuZn3", "space_group": "Pm-3n", "share_of_atoms": 0.4, "formation_energy_eV_per_atom": -0.18, "structure_is_from": "the Materials Project"}], "energy_above_that_mixture_meV_per_atom": 36}, "repeats": [{"of": "relaxation and ground state", "report": ["VASP relaxed Au₂Zn₃ again in r²SCAN, from our DFT code's structure but with its own starting spins, with VASP's own PAW files and energies of the elements. Our DFT code's values are in brackets.", "It has space group Fdd2, with a = 9.267 Å (9.281 Å), b = 13.213 Å (13.237 Å), c = 5.027 Å (5.007 Å), and no atom shifted by more than 0.012 Å within the cell.", "Formation energy: −0.172 eV per atom (−0.175).", "Volume: 15.39 Å³ per atom (15.38).", "Gap: 0.00 eV (0.00)."], "run_times": {"this_calculation": ["The learned potential PET-OMat, finite-difference Hessian to precondition DFT's relaxation, 2 runs (10 atoms): 13 to 15 s each on 4 vCPUs (Intel Xeon)."]}}], "notes_on_the_results": {"notes": ["DFT reaches this structure both by itself and after a learned potential has taken the relaxation's first steps. No distortion of lower symmetry was looked for, except any that an order of spins or orbitals brings, so the crystal may be unstable against one.", "Another structure of this formula, one from Alexandria in space group Cmcm, lies 36 meV per atom below the crystal. That structure has a formation energy of −0.211 eV per atom and 15.3 Å³ per atom, and is listed with 10 atoms in its primitive cell. On its own mesh of k-points, that structure's gap is zero in r²SCAN.", "The AuZn in the mixture lies 10 meV per atom below a measured form, which is in space group Pm-3m (COD 1510322).", "No lower state came from starting with parallel spins.", "Its electrons could fill whole bands, but these overlap the next by at least 1.80 eV."]}, "run_times": {"relaxation_and_ground_state": ["The learned potential PET-MAD, first guess at the structure, which DFT may not use (10 atoms): 11 s on 4 vCPUs (AMD EPYC).", "Our DFT code, r²SCAN single point, 6 runs (10 atoms): from 18 s (75 k-points, spin-polarised) to 49 s (648 k-points) on 4 vCPUs (Intel Xeon), summing to 3.1 min.", "Our DFT code, r²SCAN relaxation, 2 runs (10 atoms): 40 s (240 k-points, 12 steps) and 42 s (648 k-points, 7 steps) on 16 vCPUs (Intel Xeon).", "Our DFT code, r²SCAN relaxation (10 atoms, 96 k-points, 4 steps): 27 s on 4 vCPUs (Intel Xeon).", "Our DFT code, r²SCAN single point with band energies (10 atoms, 324 k-points, bands at 258 k-points): 42 s on 16 vCPUs (Intel Xeon).", "Our DFT code, r²SCAN single point with density of states (10 atoms, 6×6×6 k-mesh, 12×12×12 k-mesh for the density of states): 33 s on 16 vCPUs (Intel Xeon).", "Our DFT code, r²SCAN+SOC single point with density of states (10 atoms, 6×6×6 k-mesh, 12×12×12 k-mesh for the density of states): 97 s on 16 vCPUs (Intel Xeon).", "Together these used 83 vCPU-minutes."]}}